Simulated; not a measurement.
{"material": "amorphous CaZrO₃ on 4H-SiC", "family": "amorphous insulators on GaN and silicon carbide", "design": {"channel": "4H-SiC", "host": "Zr", "guest": "Ca", "share": 0.5, "nitrogen": 0}, "what": "one cell of amorphous CaZrO₃", "formula": "Ca21Zr21O63", "method": "Quenched from the melt with the learned potential PET-MAD, which also gave the vibrations, and relaxed with its cell in r²SCAN (our DFT code). The gap with vibrations is from one snapshot, so its difference from the gap at rest is noisy. A gap is at Γ. It passes over one filled level for every 20 anions, and up to as many empty ones that are spread over fewer than ten atoms. The optical permittivity is from r²SCAN in VASP.", "check_against_measurements": {"summary": "Barriers for holes were compared with 18 photoemission values from three groups, mostly of simple oxides on GaN. A change of insulator within one group's values was 0.63 eV off, against 1.03 eV for predicting no change, but among the metal oxides alone it was hardly better than predicting no change. Barriers for electrons failed the same check (1.6 eV off, no better than no change), and oxynitrides, the interface's own dipole and the other properties are unchecked.", "properties": {"barrier for holes": {"bar": "missed, with an error in a change of 0.63 eV, where 0.5 was allowed and predicting no change gives 1.03", "least_change_taken_as_resolved": "0.65 eV"}}, "failed": {"barrier for electrons": "an error in a change of 1.63 eV, against a bar of 0.50 and 1.60 for predicting no change"}}, "known_limit": "Against 12 measured cases on GaN and SiC, ten of this method's conduction edges were within about 0.8 eV, as often high as low. MgO's was about 3 eV too low, and that of an oxide of Al and Ti 1.5 eV too high. So a change in the barrier for electrons between insulators was no better than predicting none.", "caveats": ["By our own rule, a cell is partly crystallised if its cations' strongest Bragg peak is over half a perfect crystal's. Glassy ones have 0.15 to 0.4 of it, and some lie between.", "The hybrid's gaps of these glasses can miss those of real films by about 2 eV either way. Silica's is 9.9 eV against a measured 8.9 (Afanas'ev and Stesmans, 2000), and MgO's barriers on GaN are 2.3 eV for holes and 0.1 for electrons, against a measured 1.2 and 2.8 (Supardan and colleagues, 2019)."], "quench_ps": 13.8, "partly_crystallised": false, "density_g_cm3": 3.865, "optical_permittivity_zz": 3.546, "gap_ev": {"r2scan": 4.133, "hse06": 5.141, "dielectric_dependent_pbe0": 6.176, "dielectric_dependent_pbe0_with_vibrations": 5.97}, "cations": {"Ca": {"anions_around": 5.619, "median_bond_angstrom": 2.335}, "Zr": {"anions_around": 5.571, "median_bond_angstrom": 2.085}}, "largest_force_left_ev_angstrom": 0.045, "structure_from_learned_potential": {"lattice_angstrom": [[11.76, 0.0, 0.0], [0.0, 11.76, 0.0], [0.0, 0.0, 11.76]], "sites_fractional": [["O", 0.9038, 0.2082, 0.3932], ["Ca", 0.2073, 0.4475, 0.3379], ["Zr", 0.5269, 0.8185, 0.0769], ["Zr", 0.1314, 0.4336, 0.6822], ["Ca", 0.7769, 0.9216, 0.6264], ["Ca", 0.4446, 0.3016, 0.3004], ["O", 0.6751, 0.1456, 0.9322], ["O", 0.3823, 0.7762, 0.1873], ["O", 0.9298, 0.6407, 0.4589], ["O", 0.6153, 0.0327, 0.4269], ["O", 0.2419, 0.1832, 0.679], ["O", 0.749, 0.5049, 0.4808], ["Zr", 0.9761, 0.0667, 0.4631], ["Zr", 0.099, 0.0944, 0.7168], ["O", 0.4362, 0.2839, 0.4967], ["Zr", 0.0462, 0.2452, 0.943], ["Ca", 0.8576, 0.2806, 0.6477], ["Zr", 0.6221, 0.0828, 0.2672], ["Ca", 0.545, 0.8484, 0.4887], ["Ca", 0.3718, 0.4664, 0.5815], ["O", 0.1762, 0.8233, 0.0303], ["O", 0.2524, 0.2403, 0.3205], ["O", 0.6477, 0.3542, 0.0634], ["O", 0.8549, 0.6423, 0.9662], ["O", 0.7591, 0.432, 0.7319], ["Ca", 0.999, 0.7968, 0.3676], ["Zr", 0.2145, 0.6968, 0.1604], ["O", 0.6886, 0.8276, 0.0053], ["O", 0.2279, 0.0471, 0.1204], ["Zr", 0.2448, 0.6879, 0.4577], ["O", 0.1981, 0.5798, 0.5855], ["O", 0.8406, 0.3277, 0.1757], ["Zr", 0.539, 0.1204, 0.5697], ["O", 0.5467, 0.4686, 0.2929], ["O", 0.5735, 0.6548, 0.1246], ["Zr", 0.2365, 0.2157, 0.1455], ["O", 0.9037, 0.9234, 0.4832], ["Ca", 0.0361, 0.7182, 0.9473], ["Zr", 0.7791, 0.2476, 0.0207], ["O", 0.555, 0.4831, 0.629], ["O", 0.0696, 0.5594, 0.7819], ["O", 0.0964, 0.0913, 0.8889], ["O", 0.9416, 0.1025, 0.634], ["Zr", 0.3412, 0.2435, 0.818], ["Ca", 0.6138, 0.3726, 0.4811], ["O", 0.8062, 0.8961, 0.8124], ["O", 0.5833, 0.9752, 0.6501], ["O", 0.1782, 0.949, 0.7365], ["O", 0.4529, 0.3473, 0.8954], ["Ca", 0.5413, 0.0216, 0.8369], ["Zr", 0.6883, 0.4103, 0.2174], ["O", 0.7962, 0.5443, 0.2546], ["O", 0.4673, 0.131, 0.2184], ["O", 0.9248, 0.1411, 0.0301], ["Zr", 0.7554, 0.7421, 0.8596], ["Ca", 0.3224, 0.4536, 0.9952], ["O", 0.3602, 0.8164, 0.4511], ["Ca", 0.3599, 0.9511, 0.2715], ["Zr", 0.9205, 0.4771, 0.4342], ["O", 0.4772, 0.1812, 0.7246], ["O", 0.1264, 0.7969, 0.5174], ["O", 0.7016, 0.7392, 0.5527], ["Ca", 0.5934, 0.3394, 0.7604], ["O", 0.4495, 0.8841, 0.945], ["O", 0.1045, 0.5971, 0.0731], ["O", 0.2112, 0.2899, 0.9675], ["O", 0.1392, 0.0796, 0.5119], ["O", 0.0421, 0.2895, 0.7713], ["O", 0.6706, 0.2316, 0.5967], ["O", 0.3258, 0.5616, 0.1613], ["Ca", 0.7811, 0.7118, 0.1305], ["Zr", 0.6961, 0.58, 0.656], ["Ca", 0.0204, 0.6807, 0.6309], ["Zr", 0.4666, 0.6193, 0.2604], ["O", 0.9025, 0.3526, 0.9568], ["O", 0.5798, 0.707, 0.3587], ["O", 0.6261, 0.6666, 0.7855], ["O", 0.1577, 0.6428, 0.3181], ["O", 0.9478, 0.8644, 0.0659], ["O", 0.0698, 0.2642, 0.1398], ["O", 0.0231, 0.4347, 0.3122], ["O", 0.1533, 0.8497, 0.2513], ["O", 0.3636, 0.3233, 0.1293], ["Ca", 0.5018, 0.2221, 0.0345], ["Ca", 0.9685, 0.472, 0.1373], ["Ca", 0.2698, 0.9601, 0.9227], ["Zr", 0.2728, 0.2061, 0.4977], ["O", 0.9753, 0.4233, 0.5827], ["O", 0.8192, 0.7815, 0.2986], ["O", 0.8469, 0.6607, 0.7286], ["O", 0.2077, 0.3623, 0.5249], ["O", 0.3629, 0.5607, 0.4048], ["O", 0.3812, 0.117, 0.9247], ["Ca", 0.8975, 0.5019, 0.836], ["Ca", 0.2559, 0.9321, 0.5653], ["O", 0.564, 0.9323, 0.1983], ["O", 0.6427, 0.2682, 0.3082], ["Ca", 0.8124, 0.9806, 0.9906], ["Zr", 0.0835, 0.9407, 0.133], ["Zr", 0.9269, 0.1845, 0.2246], ["Zr", 0.7443, 0.6748, 0.3965], ["O", 0.0063, 0.0368, 0.2725], ["O", 0.3821, 0.0643, 0.4966], ["O", 0.2818, 0.4064, 0.7545], ["O", 0.7655, 0.1147, 0.1676]]}, "structure_after_r2scan": {"lattice_angstrom": [[11.866, -0.09, -0.018], [-0.09, 11.597, 0.176], [-0.018, 0.176, 11.758]], "sites_fractional": [["O", 0.9014, 0.2003, 0.3896], ["Ca", 0.2018, 0.4448, 0.3429], ["Zr", 0.5299, 0.8175, 0.0772], ["Zr", 0.129, 0.4339, 0.6781], ["Ca", 0.7754, 0.926, 0.6266], ["Ca", 0.4448, 0.2993, 0.2999], ["O", 0.6761, 0.1546, 0.9256], ["O", 0.3851, 0.7761, 0.1878], ["O", 0.9287, 0.6462, 0.4548], ["O", 0.611, 0.0267, 0.4305], ["O", 0.2421, 0.1774, 0.6835], ["O", 0.7477, 0.5088, 0.4865], ["Zr", 0.9779, 0.0644, 0.4651], ["Zr", 0.0961, 0.0914, 0.7199], ["O", 0.4349, 0.2865, 0.4964], ["Zr", 0.0478, 0.2433, 0.9429], ["Ca", 0.8569, 0.2788, 0.6482], ["Zr", 0.6239, 0.0813, 0.2704], ["Ca", 0.5407, 0.8442, 0.4959], ["Ca", 0.3728, 0.4691, 0.5823], ["O", 0.1771, 0.8275, 0.0295], ["O", 0.253, 0.2423, 0.322], ["O", 0.6488, 0.3544, 0.0639], ["O", 0.8571, 0.6429, 0.9672], ["O", 0.7612, 0.4302, 0.7343], ["Ca", 0.9937, 0.8051, 0.3595], ["Zr", 0.2164, 0.6958, 0.1571], ["O", 0.6899, 0.827, 0.0032], ["O", 0.2319, 0.0517, 0.1231], ["Zr", 0.2402, 0.6915, 0.4508], ["O", 0.1973, 0.5825, 0.5813], ["O", 0.8403, 0.3294, 0.1748], ["Zr", 0.5372, 0.1184, 0.5715], ["O", 0.5483, 0.4664, 0.2955], ["O", 0.5766, 0.6534, 0.1289], ["Zr", 0.2351, 0.2205, 0.1465], ["O", 0.9016, 0.9196, 0.4849], ["Ca", 0.0356, 0.728, 0.9466], ["Zr", 0.7799, 0.2506, 0.0207], ["O", 0.5553, 0.4816, 0.6319], ["O", 0.0681, 0.5585, 0.7741], ["O", 0.095, 0.0863, 0.8936], ["O", 0.9408, 0.0993, 0.634], ["Zr", 0.3424, 0.2447, 0.817], ["Ca", 0.6111, 0.3761, 0.4821], ["O", 0.8085, 0.8998, 0.8125], ["O", 0.5811, 0.9729, 0.6557], ["O", 0.1688, 0.9407, 0.7405], ["O", 0.455, 0.3477, 0.8924], ["Ca", 0.5427, 0.0221, 0.8394], ["Zr", 0.689, 0.4096, 0.2176], ["O", 0.7969, 0.5427, 0.2624], ["O", 0.4704, 0.1285, 0.2237], ["O", 0.9245, 0.1411, 0.0319], ["Zr", 0.7569, 0.7422, 0.8596], ["Ca", 0.3292, 0.4566, 0.9901], ["O", 0.3575, 0.8188, 0.4531], ["Ca", 0.3601, 0.9508, 0.2695], ["Zr", 0.9158, 0.4822, 0.4285], ["O", 0.4754, 0.1805, 0.7233], ["O", 0.124, 0.8008, 0.5079], ["O", 0.7002, 0.7411, 0.5533], ["Ca", 0.5987, 0.3311, 0.7645], ["O", 0.4496, 0.8797, 0.9436], ["O", 0.1062, 0.5993, 0.0684], ["O", 0.2121, 0.2904, 0.9671], ["O", 0.1395, 0.0794, 0.5158], ["O", 0.0417, 0.2839, 0.7695], ["O", 0.6705, 0.2295, 0.597], ["O", 0.3277, 0.5611, 0.1576], ["Ca", 0.782, 0.709, 0.1311], ["Zr", 0.6958, 0.5798, 0.6588], ["Ca", 0.0171, 0.6864, 0.6258], ["Zr", 0.4652, 0.6169, 0.2631], ["O", 0.9077, 0.354, 0.9565], ["O", 0.5755, 0.7075, 0.3626], ["O", 0.6281, 0.6643, 0.7883], ["O", 0.156, 0.6389, 0.3123], ["O", 0.9516, 0.865, 0.0679], ["O", 0.0689, 0.2676, 0.1392], ["O", 0.0194, 0.4342, 0.3124], ["O", 0.1594, 0.8501, 0.2495], ["O", 0.3676, 0.3222, 0.1263], ["Ca", 0.5018, 0.2202, 0.0351], ["Ca", 0.9747, 0.4683, 0.1332], ["Ca", 0.2724, 0.9579, 0.9203], ["Zr", 0.2737, 0.2056, 0.5007], ["O", 0.9749, 0.4221, 0.5762], ["O", 0.813, 0.7861, 0.2951], ["O", 0.8465, 0.6653, 0.728], ["O", 0.2086, 0.3616, 0.5266], ["O", 0.3597, 0.5633, 0.4032], ["O", 0.3834, 0.1157, 0.9255], ["Ca", 0.899, 0.5052, 0.8355], ["Ca", 0.253, 0.9289, 0.5709], ["O", 0.5696, 0.9349, 0.1915], ["O", 0.6444, 0.2662, 0.3114], ["Ca", 0.815, 0.9793, 0.9911], ["Zr", 0.0877, 0.944, 0.1316], ["Zr", 0.9264, 0.1816, 0.2225], ["Zr", 0.7393, 0.6786, 0.3985], ["O", 0.0086, 0.0325, 0.2726], ["O", 0.3805, 0.0636, 0.504], ["O", 0.2791, 0.4071, 0.753], ["O", 0.7643, 0.1155, 0.166]]}, "run_times": ["r²SCAN and HSE06 on the channel's crystal in our DFT code (8 atoms): 8 s on 16 vCPUs (Intel Xeon).", "melt, quench and vibrations of the glass with PET-MAD, 6 runs (105 atoms): 1,659 to 1,747 s each on 4 vCPUs (AMD EPYC).", "r²SCAN relaxation of the glass in our DFT code, 6 runs (105 atoms): 138 to 1,186 s each on 16 vCPUs (AMD EPYC, Intel Xeon).", "levels of the glass in our DFT code, once with HSE06 and twice with dielectric-dependent PBE0, 6 runs (105 atoms): 215 to 471 s each on 16 vCPUs (AMD EPYC, Intel Xeon).", "melt and quench of the insulator on the channel with PET-MAD, 10 runs (275 atoms): 671 to 1,191 s each on 16 vCPUs (AMD EPYC, Intel Xeon).", "r²SCAN relaxation of the stack in our DFT code, 10 runs (371 atoms): 197 to 833 s each on 16 vCPUs (AMD EPYC, Intel Xeon)."]}